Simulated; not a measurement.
{"formula": "Pd6In2H", "space_group": "Fm-3m", "property": "plasma frequency and Fermi velocity", "method": {"name": "r²SCAN", "program": "The DFT code and BoltzTraP2 26.3.1", "known_error": "In our tests on 28 metals, its plasma frequencies missed the measured ones by 13% in the median and were mostly too high, most of all in the magnets Fe and FeSn, at 1.7 and 2.6 times the measured."}, "notes": ["BoltzTraP2 interpolated the bands from 145 irreducible k-points. The sums over the Fermi surface are at 300 K, without spin–orbit coupling. The plasma frequency is Drude's, unscreened. All electrons are taken to have one mean free path λ, which isn't calculated. Correlations that make electrons heavier are left out."], "values": {"plasma_frequency_eV": 4.17, "rms_fermi_velocity_1e5_m_per_s": 4.57, "resistivity_times_mean_free_path_1e-16_ohm_m2": 15.9}, "structure": {"cell": {"a": 8.04}, "sites": [["Pd", "24e", 0.2514, 0, 0], ["In", "8c", 0.25, 0.25, 0.25], ["H", "4a", 0, 0, 0]], "relaxed_in": "r²SCAN", "starting_structure": "a calculated one from the Alexandria database"}, "ground_state": {"method": "r²SCAN", "program": "dft", "energy_above_hull_meV_per_atom": 10, "magnetic_order": "none"}, "notes_on_the_results": {"notes": ["On their own k-mesh, these sums have 0.46 states per eV and atom at the Fermi level."]}, "run_times": {"this_property": ["r²SCAN single point with band energies, 3 runs (9 atoms, 7×7×7 k-mesh): from 5 s (bands at 72 k-points) to 29 s (bands at 145 k-points) on 4 vCPUs, summing to 45 s.", "r²SCAN single point with band energies, 2 runs (9 atoms, 7×7×7 k-mesh, bands at 320 k-points): 13 to 22 s each on 16 vCPUs (Intel Xeon).", "BoltzTraP2, band interpolation and Boltzmann transport, 3 runs (9 atoms, 8 bands): from 10 s (145 irreducible k-points) to 12 s (72 irreducible k-points) on 4 vCPUs (AMD EPYC), summing to 34 s.", "Together these used 15 vCPU-minutes."]}}